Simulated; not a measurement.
{"formula": "CuHg2AlTe4", "space_group": "Pmn2_1", "property": "point defect", "of": {"defect": "N on Te's site", "site": ["Te", "2a", 0, 0.1446, 0.6475]}, "method": {"name": "r²SCAN+rVV10 supercell at one k-point, searched from several starting structures in PBEsol, corrected for its size, and set against HSE06's band edges", "program": "VASP 6.6.1, with our DFT code for the band edges and the permittivity, and pydefect 0.10.1 for the correction", "known_error": "Twenty-four acceptors' levels were 0.26 eV from measured ones on average, and mostly too deep; formation energies were 0.5 eV off for Schottky and Frenkel pairs, nearly all in halides, and a like calculation of neutral oxygen vacancies was 0.8 eV off."}, "notes": ["N₂ is taken as no richer than at 1000 K and 1 bar, and all else is at 0 K.", "Only the nearest neighbours are listed, so longer bonds may be left out.", "The remaining notes are on the crystal's structure and ground state.", "The ground state's two gaps alone don't show whether spin–orbit coupling has inverted the bands.", "r²SCAN+rVV10 puts Cu's and Ag's filled d levels too high, so such a compound's gap is typically 0.6 to 1.1 eV too narrow, and can close.", "With spin–orbit coupling a gap in r²SCAN+rVV10 is usually too narrow, unless the bands are inverted, so it needn't be nearer the real one than the gap without."], "caution": "Some of these results are doubtful; see the notes after them.", "structure": {"cell": {"a": 8.758, "b": 7.67, "c": 7.291}, "sites": [["Cu", "2a", 0, 0.1577, 0], ["Hg", "4b", 0.2475, 0.3282, 0.4918], ["Al", "2a", 0, 0.8324, 0.4999], ["Te", "2a", 0, 0.1446, 0.6475], ["Te", "2a", 0, 0.8524, 0.1398], ["Te", "4b", 0.244, 0.3191, 0.1053]], "relaxed_in": "r²SCAN+rVV10", "starting_structure": "a calculated one from the Alexandria database"}, "values": {"host_band_gap_eV": 1.01, "stable_charges": [0, -1], "transition_levels": [{"charges": "0/-1", "above_valence_band_eV": 0.03, "below_conduction_band_eV": 0.98, "kind": "shallow acceptor"}], "formation_energy_with_fermi_level_at_valence_band_top_eV": {"0": 4.13, "-1": 4.17}, "formation_energy_with_fermi_level_in_mid_gap_eV": 3.66, "growth_for_these_energies": {"favours_the_defect": "most", "chemical_potentials_from_elements_at_0_K_eV": {"N": -1.9, "Te": 0.0}, "in_equilibrium_with": ["the phases into which the crystal would decompose, in its place", "solid CuAlTe₂ from the Materials Project", "solid AlN from the Materials Project", "solid CuTe from the Materials Project"]}}, "ground_state": {"method": "r²SCAN+rVV10", "program": "our DFT code", "energy_above_hull_meV_per_atom": 7, "magnetic_order": "none"}, "notes_on_the_results": {"notes": ["Charges from +1 to −1 were calculated, in a supercell of 48 atoms whose images lie 10.6 Å apart. There, at one mean-value k-point, away from Γ, VASP relaxed twelve defect structures with PBEsol, and then, with r²SCAN+rVV10, the best at each charge that the defect held. A relaxation stops, often at its first step in the second functional, once it is predicted to gain under 4 meV more in the first or 8 meV in the second, and that gain is counted. One that runs out of steps may have up to 50 meV left. The size correction (after Kumagai and Oba) uses a static permittivity of 13.6 to 15.5 by axis, from our DFT code's perturbation theory with r²SCAN. That functional gives this crystal a direct gap of only 0.54 eV, so the permittivity is a rough one, from a coarse k-mesh that avoids the points of high symmetry. Of three sites it is on the one that is lowest at a charge of −1, by 0.01 and 0.15 eV in PBEsol. Its other charges were started only there, and on another site its levels may differ.", "Aligned by the mean electrostatic potential, HSE06's valence-band top lies 0.31 eV below r²SCAN+rVV10's, and its conduction-band bottom 0.18 eV above r²SCAN+rVV10's, whose gap is 0.52 eV with the supercell's settings. These values leave out spin–orbit coupling, which narrows the ground state's gap by 0.19 eV. Unless it is said below, a deep level stays put while those edges move, so its depth changes by that edge's shift.", "The level (0/−1) is shallow: no deeper state of its hole was found by a search that began in PBEsol, and a hydrogen-like model with a calculated band mass of 0.52 free-electron masses binds it by roughly 0.033 eV.", "At a charge of −1, it has 1 Al at 1.83 Å, 1 Cu at 1.94 Å and 2 Hg at 2.25 Å, where Te had 1 Cu at 2.57 Å, 1 Al at 2.62 Å and 2 Hg at 2.82 Å, and lies 0.3 Å off the site, and one Cu atom has moved 0.8 Å towards the defect's site.", "These energies put the crystal 7 meV per atom above its competing phases of other formulas, which is within the functional's error, so it is taken as level with them, which narrows the chemical potentials' range or fixes them.", "With the Fermi level at the valence-band top, the formation energy is 6.21 eV at a charge of +1. By these runs that charge is never stable, and in a larger cell the defect may not keep it."]}, "run_times": {"this_property": ["Our DFT code, r²SCAN single point, 2 runs (16 atoms): 10 s (24 k-points) and 51 s (96 k-points) on 4 vCPUs.", "Our DFT code, r²SCAN single point with band energies, 2 runs (16 atoms): 12 s (54 k-points, bands at 4 k-points) and 19 s (48 k-points, bands at 74 k-points) on 16 vCPUs (Intel Xeon).", "Our DFT code, r²SCAN single point with band energies (16 atoms, 48 k-points, bands at 4 k-points): 52 s on 4 vCPUs (Intel Xeon Platinum 8488C).", "Our DFT code, HSE06 single point with band energies (16 atoms, 36 k-points, bands at 1 k-point): 3.7 min on 32 vCPUs (Intel Xeon).", "Our DFT code, HSE06 single point (16 atoms, 36 k-points): 1.9 min on 32 vCPUs (Intel Xeon).", "Our DFT code, r²SCAN DFPT permittivity and Born charges with their ground state (16 atoms, 3×3×3 k-mesh): 8.8 min on 16 vCPUs (AMD EPYC).", "Our DFT code, r²SCAN DFPT Γ-point phonons with their ground state (16 atoms, 3×3×3 k-mesh): 1.7 h on 16 vCPUs (AMD EPYC).", "pydefect, finite-size charge corrections, 11 runs: 2 to 4 s each on 4 vCPUs, summing to 31 s.", "Its runs, timed or not, include those on the perfect crystal, and any on an element, but not those behind its hull of competing phases."]}}